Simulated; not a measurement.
{"formula": "K2HfSe3", "space_group": "Cmcm", "property": "relaxed structure and formation energy", "method": {"name": "r²SCAN+rVV10", "program": "dft"}, "notes": ["A learned potential took the relaxation's first steps, and DFT finished it. No distortion of lower symmetry was looked for, except any that an order of spins or orbitals brings, so the crystal may be unstable against one.", "The values with spin–orbit coupling rest on a further run, with no atom moved. All the others leave it out.", "The hull is built from a list of measured and predicted phases of these elements, in the same method. Most of those were relaxed by a learned potential and then loosely by DFT, which in a few left the potential's cell as it was.", "In our tests the cohesive energies of 22 transition metals missed by 0.4 eV per atom on average, and a compound carries its elements' errors in proportion.", "A label such as Se1 counts that element's sites, in the structure's order.", "The formation energy is relative to bcc K, hcp Hf and trigonal Se.", "The gap in r²SCAN+rVV10 is typically 20 to 30% too narrow, by our tests."], "values": {"formation_energy_eV_per_atom": -1.543, "energy_above_hull_meV_per_atom": 27, "cohesive_energy_eV_per_atom": 4.32, "band_gap_eV": 1.69, "gap_is_direct": true, "least_direct_gap_eV": 1.69, "density_g_per_cm3": 4.35, "volume_Å3_per_atom": 31.39, "magnetic_order": "none", "formation_energy_with_spin_orbit_eV_per_atom": -1.542, "band_gap_with_spin_orbit_eV": 1.67, "least_direct_gap_with_spin_orbit_eV": 1.67, "dimensions_of_bonding": 3, "is_polar": false, "nearest_neighbours_Å": {"Hf–Se": 2.44, "K–Se": 3.28}, "neighbours": {"K": "7 Se (5 at 3.28 to 3.39 and 2 at 4.05 Å) and 1 K at 3.91 Å [1 more Se at 4.50 Å]", "Hf": "5 Se (1 at 2.44 and 4 at 2.63 Å) [HfSe₅ square pyramid]", "Se1": "1 Hf at 2.44 Å and 6 K (2 at 3.28 and 4 at 4.05 Å)", "Se2": "2 Hf at 2.63 Å (94° apart) and 4 K (2 at 3.29 and 2 at 3.39 Å)"}, "shortest_distances_of_other_pairs_Å": {"Hf–Hf": 3.85}, "lowest_mixture_of_other_formulas": [{"formula": "K4HfSe4", "space_group": "Pnma", "share_of_atoms": 0.75, "formation_energy_eV_per_atom": -1.504, "structure_is_by_analogy": true}, {"formula": "HfSe2", "space_group": "P-3m1", "share_of_atoms": 0.25, "formation_energy_eV_per_atom": -1.545, "structure_is_from": "the Materials Project"}], "energy_above_that_mixture_meV_per_atom": -29}, "structure": {"cell": {"a": 12.214, "b": 8.727, "c": 7.068}, "sites": [["K", "8g", 0.16, 0.1689, 0.25], ["Hf", "4c", 0, 0.5872, 0.25], ["Se", "4c", 0, 0.8669, 0.25], ["Se", "8e", 0.3529, 0, 0]], "relaxed_in": "r²SCAN+rVV10", "before_relaxation": {"source": "a calculated one from the Alexandria database", "space_group": "Cmcm", "cell": {"a": 12.629, "b": 8.791, "c": 7.154}, "sites": [["K", "8g", 0.1619, 0.1659, 0.25], ["Hf", "4c", 0, 0.5872, 0.25], ["Se", "4c", 0, 0.8667, 0.25], ["Se", "8e", 0.3569, 0, 0]]}}, "notes_on_the_results": {"notes": ["Through its 5 Se, Hf shares edges with 2 Hf. That count leaves out K.", "The crystal lies 27 meV per atom above another structure of this formula, one from OQMD in space group C2/m. That structure has a formation energy of −1.570 eV per atom and 27.8 Å³ per atom, and is listed with 12 atoms in its primitive cell. On its own mesh of k-points, that structure's gap is 2.3 eV in r²SCAN+rVV10.", "No moments survive from a start with parallel spins.", "The band gap is direct, at the zone-boundary point k = (1, 0, 0). Here k is in the reciprocal axes of the conventional cell."], "on_the_method": {"known_error": "On compounds with a large volume per atom in our tests, it missed measured formation enthalpies by 0.06 eV per atom and volumes by 1.7% on average. Its competing phases and elements may have used any of our builds. Put on one zero, their energies agreed within 0.13 meV per atom in nine of ten, but about one magnetic run in fifty ended in another state."}}, "run_times": {"relaxation_and_ground_state": ["The learned potential PET-MAD, first guess at the structure, which DFT may not use (12 atoms): 13 s on 4 vCPUs (AMD EPYC).", "r²SCAN+rVV10 single point, 3 runs (12 atoms): from 13 s (3×3×3 k-mesh) to 36 s (36 k-points, spin-polarised) on 4 vCPUs (Intel Xeon), summing to 84 s.", "r²SCAN+rVV10 relaxation (12 atoms, 36 k-points, 5 steps): 12 s on 16 vCPUs (Intel Xeon).", "r²SCAN+rVV10 single point with band energies (12 atoms, 36 k-points, bands at 58 k-points): 13 s on 16 vCPUs (Intel Xeon).", "r²SCAN+rVV10 single point with band energies (12 atoms, 36 k-points, bands at 4 k-points): 17 s on 4 vCPUs (Intel Xeon).", "r²SCAN+rVV10+SOC single point with band energies (12 atoms, 3×3×3 k-mesh, bands at 10 k-points): 24 s on 16 vCPUs (Intel Xeon).", "Together these used 21 vCPU-minutes."]}}